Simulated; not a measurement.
{"formula": "La2Co2GaC", "space_group": "Immm", "property": "orbital make-up of the electronic states", "method": {"name": "r²SCAN, with Löwdin's projections of the states", "program": "our DFT code", "known_error": "In our tests on 61 crystals, our DFT code and VASP agreed within 0.05 eV on a centre and 1 point on a share nine times in ten, but another choice of orbitals often changes a share by 10 to 60% of itself, and typically moves a centre by 0.1 eV, or by 0.3 for an early metal's d and 0.7 for a metal's p."}, "notes": ["Our DFT code projects the states on free atoms' orbitals, made orthogonal by Löwdin's method, and our own script averages over energy, so counts and shares are approximate.", "A shell's centre is the mean energy of the middle 80% of its filled states, over all its element's atoms, and its marks are the means around their 10% and 90% points. Its count includes its share of the bonds, so a formally empty shell has one too.", "Energies are from the Fermi level, and states are counted down to −12 eV, or −17 for La 5d, Ga 4s, Ga 4p and C 2p. A shell may have gaps between its marks, so its centre is a mean and needn't be a level. Weight in a distant band can pull a mark far out, and the centre too.", "Densities of states are of both spins, and are converged to about 5%, except beside narrow peaks and in dips. Those at the Fermi level are averaged over about 0.1 eV, so beside a steep edge they take in its tail.", "The rest of the states lies in shells that aren't named, such as most elements' outer s, or in no orbital, as between the atoms. Most metals' empty p shells aren't projected on, so their neighbours' counts and shares take in part of that weight.", "The d shell of La is wide enough to take in part of the neighbours' states, so its weight in the filled states and at the Fermi level can be too high.", "The f shell of La is empty in the free atom, so its count is mixed in from other states, and its weight in the filled states and at the Fermi level depends much on the projection."], "caution": "The crystal's structure or ground state is in some doubt; see the notes after the results.", "values": {"filled_shells": {"La 5d": {"electrons_per_atom": 2.1, "centre_eV": -2.44, "lower_mark_eV": null, "upper_mark_eV": -0.4}, "La 4f": {"electrons_per_atom": 0.2, "centre_eV": -1.85, "lower_mark_eV": -5.1, "upper_mark_eV": -0.4}, "Co 3d": {"electrons_per_atom": 7.8, "centre_eV": -2.11, "lower_mark_eV": -4.1, "upper_mark_eV": -0.9}, "Ga 4s": {"electrons_per_atom": 1.2, "centre_eV": -6.79, "lower_mark_eV": -7.5, "upper_mark_eV": -4.0}, "Ga 4p": {"electrons_per_atom": 2.4, "centre_eV": -2.25, "lower_mark_eV": -4.0, "upper_mark_eV": -0.5}, "C 2p": {"electrons_per_atom": 3.2, "centre_eV": -3.7, "lower_mark_eV": -5.0, "upper_mark_eV": -1.3}}, "states_at_the_fermi_level_per_eV_per_atom": 0.54, "mean_states_per_eV_per_atom_in_ranges_from_the_fermi_level": {"−1.5 to 0 eV": 0.81, "−0.3 to 0 eV": 0.49, "0 to 0.3 eV": 0.63, "0 to 1.5 eV": 0.83}, "shares_at_the_fermi_level_percent": {"La 5d": 40, "Co 3d": 33, "Ga 4p": 11, "C 2p": 5, "La 4f": 4, "the rest": 7}, "states_at_the_fermi_level_per_eV_per_atom_of_its_element": {"La 5d": 0.65, "La 4f": 0.061, "Co 3d": 0.53, "Ga 4s": 0.007, "Ga 4p": 0.37, "C 2p": 0.15}}, "structure": {"cell": {"a": 4.203, "b": 6.006, "c": 8.989}, "sites": [["La", "4i", 0, 0, 0.31], ["Co", "4g", 0, 0.2053, 0], ["Ga", "2b", 0, 0.5, 0.5], ["C", "2d", 0.5, 0, 0.5]], "relaxed_in": "r²SCAN", "starting_structure": "a calculated one, made by putting other elements into a structure from the Materials Project or the Crystallography Open Database and relaxing it with the learned potential PET-OMat"}, "ground_state": {"method": "r²SCAN", "program": "our DFT code", "energy_above_hull_meV_per_atom": 0, "magnetic_order": "antiferromagnetic"}, "notes_on_the_results": {"notes": ["Part of La 5d lies far down, among the s bands, which pull its lower mark down to −7.2 eV, so that isn't given as a value.", "Within 1.5 eV of the Fermi level the density of states, per eV and atom and averaged over about 0.1 eV, is highest (1.47) at +0.65 eV. It stays above half of that from +0.23 to +1.03 eV. Within 1.5 eV of the Fermi level it is lowest (0.38) at +1.30 eV.", "The remaining notes are on the crystal's structure and ground state.", "DFT often gives a metal weak moments that the real one lacks, so this one's may not be real."]}, "run_times": {"this_property": ["Our DFT code, r²SCAN single point with density of states (12 atoms, 245 k-points, 1,440-point k-mesh for the density of states, spin-polarised): 2.5 min on 16 vCPUs (AMD EPYC)."]}}